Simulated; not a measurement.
{"formula": "Ag9Ge2O8(NO3)", "space_group": "P1", "property": "band gap", "method": {"name": "HSE06, without phonons or spin–orbit coupling, but for the values that name the coupling", "program": "dft", "known_error": "In our tests on 80 compounds of Cu or Ag, HSE06 missed the measured gap by 0.35 eV on average, and was usually too narrow."}, "notes": ["Coordinates of k are in the reciprocal axes of the conventional cell."], "structure": {"cell": {"a": 5.896, "b": 6.837, "c": 8.711, "alpha": 104.26, "beta": 96.88, "gamma": 98.97}, "sites": [["Ag", "1a", 0, 0, 0], ["Ag", "1a", 0.0235, 0.5895, 0.0399], ["Ag", "1a", 0.1722, 0.3197, 0.666], ["Ag", "1a", 0.2872, 0.8272, 0.6803], ["Ag", "1a", 0.2897, 0.5023, 0.3967], ["Ag", "1a", 0.5108, 0.8052, 0.0177], ["Ag", "1a", 0.7231, 0.0848, 0.6505], ["Ag", "1a", 0.7349, 0.7635, 0.3556], ["Ag", "1a", 0.8439, 0.271, 0.3748], ["Ge", "1a", 0.2724, 0.9788, 0.3395], ["Ge", "1a", 0.7464, 0.612, 0.7003], ["N", "1a", 0.5091, 0.3109, 0.0326], ["O", "1a", 0.1065, 0.7268, 0.2985], ["O", "1a", 0.1095, 0.1319, 0.2544], ["O", "1a", 0.3482, 0.0837, 0.5486], ["O", "1a", 0.3757, 0.191, 0.9115], ["O", "1a", 0.4357, 0.4556, 0.1197], ["O", "1a", 0.4856, 0.6201, 0.78], ["O", "1a", 0.5333, 0.9744, 0.2599], ["O", "1a", 0.6717, 0.5097, 0.4913], ["O", "1a", 0.7144, 0.2881, 0.0667], ["O", "1a", 0.9051, 0.4559, 0.7854], ["O", "1a", 0.9143, 0.864, 0.7428]], "relaxed_in": "r²SCAN", "starting_structure": "a calculated one from the Materials Project"}, "values": {"band_gap_eV": 1.26, "gap_type": "indirect", "valence_top_at": "zone-boundary point k = (0, 0.5, 0)", "conduction_bottom_at": "Γ", "least_direct_gap_eV": 1.35, "least_direct_gap_at": "Γ", "band_gap_with_spin_orbit_eV": 1.25}, "ground_state": {"method": "r²SCAN", "program": "dft", "energy_above_hull_meV_per_atom": 3, "band_gap_eV": 0.39, "magnetic_order": "none"}, "notes_on_the_results": {"notes": ["The gap with spin–orbit coupling is HSE06's, less the 0.01 eV that the coupling takes from the gap in r²SCAN on this structure."]}, "run_times": {"this_property": ["HSE06 single point with band energies (23 atoms, 60 k-points, bands at 7 k-points): 65 s on 32 vCPUs (AMD EPYC).", "r²SCAN+SOC single point with band energies (23 atoms, 60 k-points, with a search for the band edges over many further k-points): 3.1 min on 16 vCPUs (AMD EPYC).", "Together these used 85 vCPU-minutes.", "Of these, the runs added for a study of the band edges with spin–orbit coupling (methods run: r²SCAN+SOC) used 50 vCPU-minutes.", "A calculation may also rest on runs that weren't added for it."]}}